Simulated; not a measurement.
{"formula": "Pd2TiSi", "space_group": "Cmcm", "property": "Bader charges", "method": {"name": "r²SCAN, with Bader's analysis of the density", "program": "our DFT code", "known_error": "In our tests on over 100 crystals, our DFT code's and VASP's mean charges of an element differed by 0.01 e in the median, and by about 0.3 e at most, in perchlorates, where our DFT code's match a calculation with all the electrons."}, "notes": ["A Bader charge is not an oxidation state: in a salt it's usually smaller, and in an alloy it also counts how the atoms share the space.", "Our own script averages the atoms' charges, and gives any maximum of the density on a bond between two like atoms of a non-metal or metalloid to those atoms.", "Electrons between the atoms, as in an electride, count as an atom's unless the density has a maximum there."], "structure": {"cell": {"a": 3.666, "b": 9.369, "c": 6.919}, "sites": [["Pd", "8f", 0, 0.1379, 0.0516], ["Ti", "4c", 0, 0.445, 0.25], ["Si", "4c", 0, 0.731, 0.25]], "relaxed_in": "r²SCAN", "starting_structure": "a calculated one from the Alexandria database"}, "values": {"mean_charges_e": {"Pd": -0.88, "Ti": 1.51, "Si": 0.25}, "mean_basin_volumes_Å3": {"Pd": 18.2, "Ti": 10.6, "Si": 12.4}}, "ground_state": {"method": "r²SCAN", "program": "our DFT code", "energy_above_hull_meV_per_atom": 94, "magnetic_order": "none"}, "run_times": {"this_property": ["Our DFT code, r²SCAN single point with Bader charges (8 atoms, 800 k-points): 23 s on 4 vCPUs (AMD EPYC)."]}}